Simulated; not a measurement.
{"formula": "Cd3ZnO4", "space_group": "P-43m", "property": "effective masses", "method": {"name": "r²SCAN without spin–orbit coupling or phonons, as the bare bands' conductivity masses, averaged over each edge's carriers at 300 K", "program": "The DFT code and BoltzTraP2 26.3.1"}, "notes": ["The distance to the next band is the least at one k-point, among the states within 0.1 eV of the edge.", "A density-of-states mass gives the effective density of states at 300 K, and can lie under the conductivity mass where a band isn't parabolic.", "The remaining notes are on the crystal's structure and ground state.", "The gap of an oxide of Zn, Cd, In or tetravalent Sn in r²SCAN is often half the real one."], "caution": "Some of these results are doubtful; see the notes after them.", "structure": {"cell": {"a": 4.935}, "sites": [["Cd", "3c", 0, 0.5, 0.5], ["Zn", "1a", 0, 0, 0], ["O", "4e", 0.2317, 0.2317, 0.2317]], "relaxed_in": "r²SCAN", "starting_structure": "a calculated one from the Alexandria database"}, "values": {"electron_mass_mₑ": 0.074, "electron_density_of_states_mass_mₑ": 0.061, "effective_density_of_conduction_states_at_300_K_per_cm3": 3.8e+17, "conduction_bottom_at": "Γ", "distance_to_the_next_conduction_band_eV": "over 5", "hole_mass_mₑ": 2.0, "hole_density_of_states_mass_mₑ": 4.6, "effective_density_of_valence_states_at_300_K_per_cm3": 2.5e+20, "valence_top_at": "Γ", "distance_to_the_next_valence_band_eV": 0.0}, "ground_state": {"method": "r²SCAN", "program": "dft", "energy_above_hull_meV_per_atom": 85, "magnetic_order": "none"}, "notes_on_the_results": {"notes": ["Electrons, whose edge lies at Γ: 0.074 mₑ in all directions. Their density-of-states mass, with all bands and valleys, is 0.061 mₑ. At the edge's own wavevector, the next band lies 5.22 eV higher. Among the states within 0.1 eV of the edge, that vertical distance falls to about 5.10 eV.", "Three bands meet at the valence top.", "The gap of these bands, 0.20 eV, is well under HSE06's with spin–orbit coupling, 1.20, so a light band's mass is probably too light.", "The remaining notes are on the crystal's structure and ground state.", "Another structure of this formula, one from Alexandria in space group Pmn2_1, lies 22 meV per atom below the crystal."], "on_the_method": {"known_error": "These bands' gap is far from HSE06's, which our tests don't cover, and a light band's mass can then be off by a factor of two or more."}}, "run_times": {"this_property": ["r²SCAN single point with band energies, 4 runs (8 atoms, 256 k-points): from 8 s (bands at 18 k-points) to 16 s (bands at 113 k-points) on 4 vCPUs (AMD EPYC), summing to 47 s.", "r²SCAN single point with band energies, 2 runs (8 atoms, 256 k-points, bands at 320 k-points): 8 to 10 s each on 16 vCPUs.", "BoltzTraP2, band interpolation and Boltzmann transport (8 atoms, 4 bands, 307 irreducible k-points): 11 s on 4 vCPUs (Intel Xeon).", "Together these used 8.7 vCPU-minutes."]}}